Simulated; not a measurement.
{"formula": "CaCo2GeC", "space_group": "Cmcm", "property": "electric field gradients and quadrupole couplings", "method": {"name": "r²SCAN", "program": "dft", "known_error": "In our tests on 74 crystals, 83 quadrupole couplings of various elements lay typically 10% from the measured ones, and within 25% four times in five, though small ones can be far off."}, "notes": ["The gradients are for atoms at rest. Vzz is the tensor's principal value of largest size. A coupling is the size of eQVzz/h, for the isotope's tabulated quadrupole moment Q (Stone, IAEA, INDC(NDS)-0833, 2021).", "The remaining notes are on the crystal's structure and ground state.", "r²SCAN puts the magnetic metals Cr, Fe and Co too low in energy beside many of their compounds, so one that has been made can seem unstable, most of all where that element is among its competing phases."], "caution": "Some of these results are doubtful; see the notes after them.", "values": {"sites": {"Ca": {"Vzz_1e21_V_per_m2": -1.32, "asymmetry": 0.28, "isotope": "43Ca", "quadrupole_coupling_size_MHz": 1.3, "highest_NQR_line_MHz": 0.277}, "Co": {"Vzz_1e21_V_per_m2": 5.8, "asymmetry": 0.42, "Vzz_axis": "towards a neighbouring C", "isotope": "59Co", "quadrupole_coupling_size_MHz": 58.9, "highest_NQR_line_MHz": 12.4}, "Ge": {"Vzz_1e21_V_per_m2": 6.77, "asymmetry": 0.17, "isotope": "73Ge", "quadrupole_coupling_size_MHz": 32.1, "highest_NQR_line_MHz": 5.34}, "C": {"Vzz_1e21_V_per_m2": -3.31, "asymmetry": 0.32}}}, "structure": {"cell": {"a": 3.847, "b": 10.383, "c": 6.782}, "sites": [["Ca", "4c", 0, 0.4495, 0.25], ["Co", "8f", 0, 0.1604, 0.0589], ["Ge", "4c", 0, 0.7294, 0.25], ["C", "4a", 0, 0, 0]], "relaxed_in": "r²SCAN", "starting_structure": "a calculated one from the Alexandria database"}, "ground_state": {"method": "r²SCAN", "program": "dft", "energy_above_hull_meV_per_atom": 96, "magnetic_order": "none"}, "notes_on_the_results": {"notes": ["By Löwdin's projections, Co's d orbitals hold 7.88 electrons, and dxy + dx²−y² − (dxz + dyz)/2 − dz² is +0.38, with z along the axis of Vzz. These counts move charge from anions to cations, so they compare only between sites with like neighbours, and to about 0.03 electron. A positive imbalance makes Vzz more positive, but uneven p orbitals, which aren't counted, often outweigh it.", "At Ca, Ge and C, a coarser mesh of k-points may change the gradient by up to a quarter, or by 0.04 × 10²¹ V/m² where it is small."]}, "run_times": {"this_property": ["r²SCAN single point with electric field gradients, 2 runs (10 atoms): 14 s (1,344 k-points) and 24 s (2,916 k-points) on 16 vCPUs (AMD EPYC).", "r²SCAN single point (10 atoms, 750 k-points): 44 s on 4 vCPUs (AMD EPYC).", "Together these used 13 vCPU-minutes."]}}